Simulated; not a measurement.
{"material": "amorphous La₀.₇P₀.₃O₁.₈ on GaN", "family": "amorphous insulators on GaN and silicon carbide", "design": {"channel": "GaN", "host": "La", "guest": "P", "share": 0.3, "nitrogen": 0}, "what": "one periodic stack of amorphous La₀.₇P₀.₃O₁.₈ and GaN(0001), with two interfaces", "formula": "Ga120La25H18N120O74P11", "method": "Quenched from the melt with the learned potential PET-MAD, and partly relaxed in r²SCAN with the channel's inner planes held. The barriers use this stack's line-up, HSE06 edges for the channel, and dielectric-dependent PBE0 edges for the vibrating glass. The channel is two mirrored halves, whose backs are capped with hydrogen and face each other across a gap.", "check_against_measurements": {"summary": "Barriers for holes were compared with 18 photoemission values from three groups, mostly of simple oxides on GaN. A change of insulator within one group's values was 0.63 eV off, against 1.03 eV for predicting no change, but among the metal oxides alone it was hardly better than predicting no change. Barriers for electrons failed the same check (1.6 eV off, no better than no change), and oxynitrides, the interface's own dipole and the other properties are unchecked.", "properties": {"barrier for holes": {"bar": "missed, with an error in a change of 0.63 eV, where 0.5 was allowed and predicting no change gives 1.03", "least_change_taken_as_resolved": "0.65 eV"}}, "failed": {"barrier for electrons": "an error in a change of 1.63 eV, against a bar of 0.50 and 1.60 for predicting no change"}}, "known_limit": "Against 12 measured cases on GaN and SiC, ten of this method's conduction edges were within about 0.8 eV, as often high as low. MgO's was about 3 eV too low, and that of an oxide of Al and Ti 1.5 eV too high. So a change in the barrier for electrons between insulators was no better than predicting none.", "caveats": ["By our own rule, a cell is partly crystallised if its cations' strongest Bragg peak is over half a perfect crystal's. Glassy ones have 0.15 to 0.4 of it, and some lie between.", "The hybrid's gaps of these glasses can miss those of real films by about 2 eV either way. Silica's is 9.9 eV against a measured 8.9 (Afanas'ev and Stesmans, 2000), and MgO's barriers on GaN are 2.3 eV for holes and 0.1 for electrons, against a measured 1.2 and 2.8 (Supardan and colleagues, 2019)."], "against_photoemission": "This very pair wasn't compared. In the check's La₂O₃ on GaN, the barrier for holes is 0.97 eV below one group's measured value. This design may miss by another amount.", "quench_ps": 13.8, "partly_crystallised": false, "strongest_bragg_peak_of_the_cations": 0.203, "barriers_ev": {"electrons": 2.373, "holes": 0.734}, "r2scan_gap_at_one_k_point_ev": 2.329, "largest_force_left_ev_angstrom": 0.208, "structure_from_learned_potential": {"lattice_angstrom": [[9.567, 5.524, 0.0], [-9.567, 5.524, 0.0], [0.0, 0.0, 47.71]], "sites_fractional": [["Ga", 0.004, 0.5019, 0.5879], ["Ga", 0.1673, 0.8303, 0.5841], ["Ga", 0.0018, 0.9969, 0.5859], ["Ga", 0.1614, 0.329, 0.5899], ["Ga", 0.3325, 0.66, 0.5862], ["Ga", 0.3399, 0.1618, 0.5905], ["Ga", 0.504, 0.4927, 0.5902], ["Ga", 0.6647, 0.8266, 0.5843], ["Ga", 0.5005, 0.9931, 0.5845], ["Ga", 0.6703, 0.3277, 0.5922], ["Ga", 0.8347, 0.6628, 0.5845], ["Ga", 0.83, 0.1548, 0.5889], ["N", 0.1704, 0.6653, 0.5734], ["N", 0.3349, 0.9967, 0.5742], ["N", 0.1708, 0.1645, 0.5763], ["N", 0.3342, 0.4934, 0.576], ["N", 0.4982, 0.8257, 0.5725], ["N", 0.5046, 0.3271, 0.5757], ["N", 0.6659, 0.6604, 0.5743], ["N", 0.8337, 0.9926, 0.5739], ["N", 0.6674, 0.1618, 0.5752], ["N", 0.8333, 0.4946, 0.575], ["N", 0.0007, 0.8311, 0.5724], ["N", 0.9952, 0.3279, 0.5753], ["Ga", 0.1669, 0.6658, 0.5327], ["Ga", 0.3338, 0.0011, 0.5331], ["Ga", 0.1685, 0.1675, 0.5344], ["Ga", 0.3337, 0.4983, 0.5343], ["Ga", 0.4992, 0.8322, 0.5321], ["Ga", 0.5012, 0.3323, 0.5348], ["Ga", 0.6656, 0.6647, 0.5331], ["Ga", 0.8337, 0.0001, 0.5329], ["Ga", 0.6678, 0.1679, 0.534], ["Ga", 0.8326, 0.4976, 0.5338], ["Ga", 0.9997, 0.8334, 0.5321], ["Ga", 0.9996, 0.3325, 0.5342], ["N", 0.0, 0.5, 0.5202], ["N", 0.1667, 0.8333, 0.5202], ["N", 0.0, 0.0, 0.5202], ["N", 0.1667, 0.3333, 0.5202], ["N", 0.3333, 0.6667, 0.5202], ["N", 0.3333, 0.1667, 0.5202], ["N", 0.5, 0.5, 0.5202], ["N", 0.6667, 0.8333, 0.5202], ["N", 0.5, 0.0, 0.5202], ["N", 0.6667, 0.3333, 0.5202], ["N", 0.8333, 0.6667, 0.5202], ["N", 0.8333, 0.1667, 0.5202], ["Ga", 0.0, 0.5, 0.4792], ["Ga", 0.1667, 0.8333, 0.4792], ["Ga", 0.0, 0.0, 0.4792], ["Ga", 0.1667, 0.3333, 0.4792], ["Ga", 0.3333, 0.6667, 0.4792], ["Ga", 0.3333, 0.1667, 0.4792], ["Ga", 0.5, 0.5, 0.4792], ["Ga", 0.6667, 0.8333, 0.4792], ["Ga", 0.5, 0.0, 0.4792], ["Ga", 0.6667, 0.3333, 0.4792], ["Ga", 0.8333, 0.6667, 0.4792], ["Ga", 0.8333, 0.1667, 0.4792], ["N", 0.1667, 0.6667, 0.4658], ["N", 0.3333, 1.0, 0.4658], ["N", 0.1667, 0.1667, 0.4658], ["N", 0.3333, 0.5, 0.4658], ["N", 0.5, 0.8333, 0.4658], ["N", 0.5, 0.3333, 0.4658], ["N", 0.6667, 0.6667, 0.4658], ["N", 0.8333, 1.0, 0.4658], ["N", 0.6667, 0.1667, 0.4658], ["N", 0.8333, 0.5, 0.4658], ["N", 0.0, 0.8333, 0.4658], ["N", 1.0, 0.3333, 0.4658], ["Ga", 0.1667, 0.6667, 0.4248], ["Ga", 0.3333, 1.0, 0.4248], ["Ga", 0.1667, 0.1667, 0.4248], ["Ga", 0.3333, 0.5, 0.4248], ["Ga", 0.5, 0.8333, 0.4248], ["Ga", 0.5, 0.3333, 0.4248], ["Ga", 0.6667, 0.6667, 0.4248], ["Ga", 0.8333, 1.0, 0.4248], ["Ga", 0.6667, 0.1667, 0.4248], ["Ga", 0.8333, 0.5, 0.4248], ["Ga", 0.0, 0.8333, 0.4248], ["Ga", 1.0, 0.3333, 0.4248], ["N", 0.0, 0.5, 0.4114], ["N", 0.1667, 0.8333, 0.4114], ["N", 0.0, 0.0, 0.4114], ["N", 0.1667, 0.3333, 0.4114], ["N", 0.3333, 0.6667, 0.4114], ["N", 0.3333, 0.1667, 0.4114], ["N", 0.5, 0.5, 0.4114], ["N", 0.6667, 0.8333, 0.4114], ["N", 0.5, 0.0, 0.4114], ["N", 0.6667, 0.3333, 0.4114], ["N", 0.8333, 0.6667, 0.4114], ["N", 0.8333, 0.1667, 0.4114], ["Ga", 0.0, 0.5, 0.3703], ["Ga", 0.1667, 0.8333, 0.3703], ["Ga", 0.0, 0.0, 0.3703], ["Ga", 0.1667, 0.3333, 0.3703], ["Ga", 0.3333, 0.6667, 0.3703], ["Ga", 0.3333, 0.1667, 0.3703], ["Ga", 0.5, 0.5, 0.3703], ["Ga", 0.6667, 0.8333, 0.3703], ["Ga", 0.5, 0.0, 0.3703], ["Ga", 0.6667, 0.3333, 0.3703], ["Ga", 0.8333, 0.6667, 0.3703], ["Ga", 0.8333, 0.1667, 0.3703], ["N", 0.1667, 0.6667, 0.3569], ["N", 0.3333, 1.0, 0.3569], ["N", 0.1667, 0.1667, 0.3569], ["N", 0.3333, 0.5, 0.3569], ["N", 0.5, 0.8333, 0.3569], ["N", 0.5, 0.3333, 0.3569], ["N", 0.6667, 0.6667, 0.3569], ["N", 0.8333, 1.0, 0.3569], ["N", 0.6667, 0.1667, 0.3569], ["N", 0.8333, 0.5, 0.3569], ["N", 0.0, 0.8333, 0.3569], ["N", 1.0, 0.3333, 0.3569], ["H", 0.3333, 1.0, 0.3355], ["H", 0.1667, 0.1667, 0.3355], ["H", 0.3333, 0.5, 0.3355], ["H", 0.5, 0.8333, 0.3355], ["H", 0.6667, 0.6667, 0.3355], ["H", 0.6667, 0.1667, 0.3355], ["H", 0.8333, 0.5, 0.3355], ["H", 0.0, 0.8333, 0.3355], ["H", 1.0, 0.3333, 0.3355], ["Ga", 0.988, 0.4798, 0.001], ["Ga", 0.1611, 0.8304, 0.0001], ["Ga", 0.9944, 0.0059, 0.9986], ["Ga", 0.1719, 0.338, 0.9994], ["Ga", 0.3299, 0.6715, 0.9991], ["Ga", 0.3301, 0.1646, 0.008], ["Ga", 0.5029, 0.5055, 0.0065], ["Ga", 0.6688, 0.8406, 0.9993], ["Ga", 0.5035, 0.0031, 0.9972], ["Ga", 0.6667, 0.3333, 0.9979], ["Ga", 0.8363, 0.664, 0.9996], ["Ga", 0.8403, 0.1887, 0.0007], ["N", 0.1567, 0.659, 0.0122], ["N", 0.3327, 0.9978, 0.0129], ["N", 0.1654, 0.1674, 0.0135], ["N", 0.3372, 0.5082, 0.013], ["N", 0.4975, 0.8351, 0.0126], ["N", 0.4982, 0.3345, 0.0136], ["N", 0.6713, 0.6709, 0.0132], ["N", 0.8316, 0.011, 0.013], ["N", 0.6638, 0.1688, 0.0132], ["N", 0.8297, 0.4966, 0.0141], ["N", 0.9986, 0.8386, 0.0124], ["N", 0.0126, 0.3341, 0.0168], ["Ga", 0.1648, 0.6647, 0.0539], ["Ga", 0.334, 0.9974, 0.0549], ["Ga", 0.1637, 0.1666, 0.0551], ["Ga", 0.3318, 0.501, 0.0549], ["Ga", 0.5001, 0.8339, 0.0537], ["Ga", 0.5022, 0.334, 0.0558], ["Ga", 0.6695, 0.6695, 0.0549], ["Ga", 0.8332, 0.0021, 0.0539], ["Ga", 0.6664, 0.1666, 0.054], ["Ga", 0.833, 0.4995, 0.0545], ["Ga", 0.9998, 0.8345, 0.0538], ["Ga", 0.0008, 0.333, 0.056], ["N", 0.0, 0.5, 0.0679], ["N", 0.1667, 0.8333, 0.0679], ["N", 0.0, 0.0, 0.0679], ["N", 0.1667, 0.3333, 0.0679], ["N", 0.3333, 0.6667, 0.0679], ["N", 0.3333, 0.1667, 0.0679], ["N", 0.5, 0.5, 0.0679], ["N", 0.6667, 0.8333, 0.0679], ["N", 0.5, 0.0, 0.0679], ["N", 0.6667, 0.3333, 0.0679], ["N", 0.8333, 0.6667, 0.0679], ["N", 0.8333, 0.1667, 0.0679], ["Ga", 0.0, 0.5, 0.1089], ["Ga", 0.1667, 0.8333, 0.1089], ["Ga", 0.0, 0.0, 0.1089], ["Ga", 0.1667, 0.3333, 0.1089], ["Ga", 0.3333, 0.6667, 0.1089], ["Ga", 0.3333, 0.1667, 0.1089], ["Ga", 0.5, 0.5, 0.1089], ["Ga", 0.6667, 0.8333, 0.1089], ["Ga", 0.5, 0.0, 0.1089], ["Ga", 0.6667, 0.3333, 0.1089], ["Ga", 0.8333, 0.6667, 0.1089], ["Ga", 0.8333, 0.1667, 0.1089], ["N", 0.1667, 0.6667, 0.1223], ["N", 0.3333, 1.0, 0.1223], ["N", 0.1667, 0.1667, 0.1223], ["N", 0.3333, 0.5, 0.1223], ["N", 0.5, 0.8333, 0.1223], ["N", 0.5, 0.3333, 0.1223], ["N", 0.6667, 0.6667, 0.1223], ["N", 0.8333, 1.0, 0.1223], ["N", 0.6667, 0.1667, 0.1223], ["N", 0.8333, 0.5, 0.1223], ["N", 0.0, 0.8333, 0.1223], ["N", 1.0, 0.3333, 0.1223], ["Ga", 0.1667, 0.6667, 0.1633], ["Ga", 0.3333, 1.0, 0.1633], ["Ga", 0.1667, 0.1667, 0.1633], ["Ga", 0.3333, 0.5, 0.1633], ["Ga", 0.5, 0.8333, 0.1633], ["Ga", 0.5, 0.3333, 0.1633], ["Ga", 0.6667, 0.6667, 0.1633], ["Ga", 0.8333, 1.0, 0.1633], ["Ga", 0.6667, 0.1667, 0.1633], ["Ga", 0.8333, 0.5, 0.1633], ["Ga", 0.0, 0.8333, 0.1633], ["Ga", 1.0, 0.3333, 0.1633], ["N", 0.0, 0.5, 0.1767], ["N", 0.1667, 0.8333, 0.1767], ["N", 0.0, 0.0, 0.1767], ["N", 0.1667, 0.3333, 0.1767], ["N", 0.3333, 0.6667, 0.1767], ["N", 0.3333, 0.1667, 0.1767], ["N", 0.5, 0.5, 0.1767], ["N", 0.6667, 0.8333, 0.1767], ["N", 0.5, 0.0, 0.1767], ["N", 0.6667, 0.3333, 0.1767], ["N", 0.8333, 0.6667, 0.1767], ["N", 0.8333, 0.1667, 0.1767], ["Ga", 0.0, 0.5, 0.2177], ["Ga", 0.1667, 0.8333, 0.2177], ["Ga", 0.0, 0.0, 0.2177], ["Ga", 0.1667, 0.3333, 0.2177], ["Ga", 0.3333, 0.6667, 0.2177], ["Ga", 0.3333, 0.1667, 0.2177], ["Ga", 0.5, 0.5, 0.2177], ["Ga", 0.6667, 0.8333, 0.2177], ["Ga", 0.5, 0.0, 0.2177], ["Ga", 0.6667, 0.3333, 0.2177], ["Ga", 0.8333, 0.6667, 0.2177], ["Ga", 0.8333, 0.1667, 0.2177], ["N", 0.1667, 0.6667, 0.2312], ["N", 0.3333, 1.0, 0.2312], ["N", 0.1667, 0.1667, 0.2312], ["N", 0.3333, 0.5, 0.2312], ["N", 0.5, 0.8333, 0.2312], ["N", 0.5, 0.3333, 0.2312], ["N", 0.6667, 0.6667, 0.2312], ["N", 0.8333, 1.0, 0.2312], ["N", 0.6667, 0.1667, 0.2312], ["N", 0.8333, 0.5, 0.2312], ["N", 0.0, 0.8333, 0.2312], ["N", 1.0, 0.3333, 0.2312], ["H", 0.3333, 1.0, 0.2525], ["H", 0.1667, 0.1667, 0.2525], ["H", 0.3333, 0.5, 0.2525], ["H", 0.5, 0.8333, 0.2525], ["H", 0.6667, 0.6667, 0.2525], ["H", 0.6667, 0.1667, 0.2525], ["H", 0.8333, 0.5, 0.2525], ["H", 0.0, 0.8333, 0.2525], ["H", 1.0, 0.3333, 0.2525], ["O", 0.7595, 0.1453, 0.6832], ["P", 0.0019, 0.8247, 0.6348], ["P", 0.2173, 0.7371, 0.9435], ["P", 0.747, 0.2115, 0.8891], ["La", 0.9348, 0.3317, 0.6496], ["La", 0.5249, 0.2952, 0.7339], ["O", 0.9759, 0.0249, 0.9612], ["La", 0.1493, 0.6731, 0.6655], ["O", 0.5957, 0.1162, 0.8997], ["O", 0.9622, 0.8836, 0.8022], ["O", 0.1488, 0.1698, 0.6906], ["La", 0.3172, 0.3183, 0.6527], ["P", 0.9775, 0.802, 0.8272], ["O", 0.5575, 0.6354, 0.9219], ["O", 0.3018, 0.8828, 0.7837], ["O", 0.1415, 0.325, 0.6279], ["O", 0.5095, 0.0208, 0.9593], ["O", 0.306, 0.0677, 0.8868], ["O", 0.357, 0.6894, 0.627], ["O", 0.5799, 0.5854, 0.8708], ["La", 0.3405, 0.8465, 0.7337], ["O", 0.8509, 0.6451, 0.9621], ["O", 0.7408, 0.5167, 0.728], ["O", 0.8683, 0.693, 0.6239], ["O", 0.0429, 0.5361, 0.6252], ["O", 0.9831, 0.9075, 0.7485], ["O", 0.733, 0.7408, 0.6777], ["O", 0.6275, 0.3367, 0.9607], ["O", 0.7683, 0.1435, 0.8628], ["O", 0.1362, 0.8325, 0.6232], ["La", 0.4894, 0.1004, 0.6623], ["O", 0.0087, 0.8123, 0.6661], ["O", 0.2902, 0.9017, 0.6864], ["La", 0.5492, 0.8653, 0.9275], ["O", 0.5566, 0.978, 0.7765], ["O", 0.6241, 0.8131, 0.6237], ["La", 0.4432, 0.5805, 0.7822], ["O", 0.6052, 0.3071, 0.8296], ["O", 0.4917, 0.8365, 0.8761], ["O", 0.1847, 0.3533, 0.9623], ["O", 0.0871, 0.6019, 0.9356], ["O", 0.4691, 0.9941, 0.8241], ["O", 0.8043, 0.1996, 0.7353], ["La", 0.9424, 0.4722, 0.7227], ["O", 0.6113, 0.5051, 0.8036], ["P", 0.0856, 0.3226, 0.7801], ["P", 0.5726, 0.3501, 0.801], ["O", 0.2994, 0.0675, 0.7407], ["O", 0.3574, 0.1488, 0.6287], ["P", 0.4964, 0.8186, 0.6358], ["O", 0.8999, 0.5055, 0.6766], ["O", 0.8762, 0.7852, 0.851], ["O", 0.1017, 0.1219, 0.8886], ["O", 0.3952, 0.6752, 0.7396], ["O", 0.6691, 0.3361, 0.7792], ["O", 0.0849, 0.1899, 0.7678], ["La", 0.8392, 0.4606, 0.9356], ["O", 0.4936, 0.949, 0.6236], ["O", 0.9467, 0.2714, 0.7954], ["La", 0.3259, 0.8845, 0.8674], ["O", 0.3216, 0.7044, 0.9602], ["P", 0.584, 0.5445, 0.9023], ["La", 0.8233, 0.9801, 0.769], ["O", 0.1318, 0.8734, 0.8347], ["La", 0.7012, 0.5112, 0.6618], ["La", 0.2007, 0.0431, 0.7831], ["P", 0.1686, 0.0433, 0.9015], ["La", 0.0468, 0.2109, 0.931], ["La", 0.7441, 0.526, 0.8542], ["O", 0.851, 0.241, 0.9129], ["O", 0.7123, 0.9555, 0.7171], ["La", 0.8505, 0.8191, 0.9331], ["O", 0.5198, 0.2946, 0.6839], ["O", 0.0861, 0.7086, 0.7291], ["La", 0.8003, 0.9525, 0.6625], ["O", 0.685, 0.7369, 0.7623], ["O", 0.7699, 0.3589, 0.8816], ["O", 0.4069, 0.49, 0.6875], ["O", 0.1825, 0.8325, 0.9614], ["O", 0.5247, 0.4823, 0.6277], ["O", 0.2148, 0.4034, 0.7982], ["O", 0.8862, 0.3378, 0.9722], ["La", 0.6997, 0.8738, 0.8595], ["O", 0.9902, 0.9544, 0.6262], ["O", 0.7632, 0.9259, 0.9039], ["P", 0.4363, 0.9, 0.7979], ["La", 0.2233, 0.3745, 0.718], ["O", 0.2995, 0.819, 0.9176], ["La", 0.5736, 0.6668, 0.7141], ["P", 0.708, 0.0933, 0.7137], ["O", 0.5017, 0.3876, 0.9065], ["La", 0.723, 0.1683, 0.8145], ["O", 0.0662, 0.8865, 0.9038], ["O", 0.9218, 0.6494, 0.8163], ["O", 0.5584, 0.0703, 0.7153], ["O", 0.5198, 0.8414, 0.6671], ["O", 0.2219, 0.112, 0.9311], ["O", 0.109, 0.4666, 0.6904], ["La", 0.8514, 0.6731, 0.7649], ["O", 0.092, 0.4144, 0.7549], ["O", 0.4172, 0.7584, 0.8064], ["O", 0.4359, 0.4386, 0.7444], ["O", 0.7561, 0.9834, 0.8138], ["La", 0.4574, 0.1687, 0.9314], ["O", 0.421, 0.2563, 0.7919], ["O", 0.6768, 0.8357, 0.9619], ["La", 0.1167, 0.9596, 0.7079], ["O", 0.8252, 0.114, 0.6265], ["O", 0.7013, 0.323, 0.6302], ["O", 0.7459, 0.5871, 0.9046]]}, "structure_after_r2scan": {"lattice_angstrom": [[9.567, 5.524, 0.0], [-9.567, 5.524, 0.0], [0.0, 0.0, 47.71]], "sites_fractional": [["Ga", 0.0043, 0.5056, 0.589], ["Ga", 0.1669, 0.8323, 0.5847], ["Ga", 0.0007, 0.999, 0.5859], ["Ga", 0.1594, 0.3319, 0.5897], ["Ga", 0.3327, 0.6629, 0.5868], ["Ga", 0.3381, 0.1651, 0.5903], ["Ga", 0.5033, 0.4964, 0.5901], ["Ga", 0.6642, 0.8298, 0.5861], ["Ga", 0.5003, 0.9953, 0.5857], ["Ga", 0.6693, 0.3307, 0.5925], ["Ga", 0.8336, 0.6647, 0.5844], ["Ga", 0.831, 0.1585, 0.5898], ["N", 0.1704, 0.6678, 0.5737], ["N", 0.3348, 0.9988, 0.5745], ["N", 0.1689, 0.1666, 0.5759], ["N", 0.3335, 0.4963, 0.5757], ["N", 0.4988, 0.8289, 0.5729], ["N", 0.5042, 0.3308, 0.5756], ["N", 0.6658, 0.6645, 0.5745], ["N", 0.8326, 0.9949, 0.5742], ["N", 0.6668, 0.1638, 0.5757], ["N", 0.8333, 0.4971, 0.5751], ["N", 0.0007, 0.8332, 0.5725], ["N", 0.9941, 0.3316, 0.5753], ["Ga", 0.1668, 0.666, 0.5331], ["Ga", 0.334, 0.0012, 0.5335], ["Ga", 0.1682, 0.1678, 0.5344], ["Ga", 0.3336, 0.4988, 0.5344], ["Ga", 0.4995, 0.8327, 0.5327], ["Ga", 0.5014, 0.333, 0.5349], ["Ga", 0.6654, 0.6657, 0.5334], ["Ga", 0.8332, 0.0001, 0.5334], ["Ga", 0.6677, 0.1679, 0.5345], ["Ga", 0.8327, 0.4977, 0.5341], ["Ga", 0.9999, 0.8337, 0.5323], ["Ga", 0.9991, 0.333, 0.5345], ["N", 0.0, 0.5, 0.5202], ["N", 0.1667, 0.8333, 0.5202], ["N", 0.0, 0.0, 0.5202], ["N", 0.1667, 0.3333, 0.5202], ["N", 0.3333, 0.6667, 0.5202], ["N", 0.3333, 0.1667, 0.5202], ["N", 0.5, 0.5, 0.5202], ["N", 0.6667, 0.8333, 0.5202], ["N", 0.5, 0.0, 0.5202], ["N", 0.6667, 0.3333, 0.5202], ["N", 0.8333, 0.6667, 0.5202], ["N", 0.8333, 0.1667, 0.5202], ["Ga", 0.0, 0.5, 0.4792], ["Ga", 0.1667, 0.8333, 0.4792], ["Ga", 0.0, 0.0, 0.4792], ["Ga", 0.1667, 0.3333, 0.4792], ["Ga", 0.3333, 0.6667, 0.4792], ["Ga", 0.3333, 0.1667, 0.4792], ["Ga", 0.5, 0.5, 0.4792], ["Ga", 0.6667, 0.8333, 0.4792], ["Ga", 0.5, 0.0, 0.4792], ["Ga", 0.6667, 0.3333, 0.4792], ["Ga", 0.8333, 0.6667, 0.4792], ["Ga", 0.8333, 0.1667, 0.4792], ["N", 0.1667, 0.6667, 0.4658], ["N", 0.3333, 1.0, 0.4658], ["N", 0.1667, 0.1667, 0.4658], ["N", 0.3333, 0.5, 0.4658], ["N", 0.5, 0.8333, 0.4658], ["N", 0.5, 0.3333, 0.4658], ["N", 0.6667, 0.6667, 0.4658], ["N", 0.8333, 1.0, 0.4658], ["N", 0.6667, 0.1667, 0.4658], ["N", 0.8333, 0.5, 0.4658], ["N", 0.0, 0.8333, 0.4658], ["N", 1.0, 0.3333, 0.4658], ["Ga", 0.1667, 0.6667, 0.4248], ["Ga", 0.3333, 1.0, 0.4248], ["Ga", 0.1667, 0.1667, 0.4248], ["Ga", 0.3333, 0.5, 0.4248], ["Ga", 0.5, 0.8333, 0.4248], ["Ga", 0.5, 0.3333, 0.4248], ["Ga", 0.6667, 0.6667, 0.4248], ["Ga", 0.8333, 1.0, 0.4248], ["Ga", 0.6667, 0.1667, 0.4248], ["Ga", 0.8333, 0.5, 0.4248], ["Ga", 0.0, 0.8333, 0.4248], ["Ga", 1.0, 0.3333, 0.4248], ["N", 0.0, 0.5, 0.4114], ["N", 0.1667, 0.8333, 0.4114], ["N", 0.0, 0.0, 0.4114], ["N", 0.1667, 0.3333, 0.4114], ["N", 0.3333, 0.6667, 0.4114], ["N", 0.3333, 0.1667, 0.4114], ["N", 0.5, 0.5, 0.4114], ["N", 0.6667, 0.8333, 0.4114], ["N", 0.5, 0.0, 0.4114], ["N", 0.6667, 0.3333, 0.4114], ["N", 0.8333, 0.6667, 0.4114], ["N", 0.8333, 0.1667, 0.4114], ["Ga", 0.0, 0.5, 0.3703], ["Ga", 0.1667, 0.8333, 0.3703], ["Ga", 0.0, 0.0, 0.3703], ["Ga", 0.1667, 0.3333, 0.3703], ["Ga", 0.3333, 0.6667, 0.3703], ["Ga", 0.3333, 0.1667, 0.3703], ["Ga", 0.5, 0.5, 0.3703], ["Ga", 0.6667, 0.8333, 0.3703], ["Ga", 0.5, 0.0, 0.3703], ["Ga", 0.6667, 0.3333, 0.3703], ["Ga", 0.8333, 0.6667, 0.3703], ["Ga", 0.8333, 0.1667, 0.3703], ["N", 0.1667, 0.6667, 0.3569], ["N", 0.3333, 1.0, 0.3569], ["N", 0.1667, 0.1667, 0.3569], ["N", 0.3333, 0.5, 0.3569], ["N", 0.5, 0.8333, 0.3569], ["N", 0.5, 0.3333, 0.3569], ["N", 0.6667, 0.6667, 0.3569], ["N", 0.8333, 1.0, 0.3569], ["N", 0.6667, 0.1667, 0.3569], ["N", 0.8333, 0.5, 0.3569], ["N", 0.0, 0.8333, 0.3569], ["N", 1.0, 0.3333, 0.3569], ["H", 0.3333, 1.0, 0.3355], ["H", 0.1667, 0.1667, 0.3355], ["H", 0.3333, 0.5, 0.3355], ["H", 0.5, 0.8333, 0.3355], ["H", 0.6667, 0.6667, 0.3355], ["H", 0.6667, 0.1667, 0.3355], ["H", 0.8333, 0.5, 0.3355], ["H", 0.0, 0.8333, 0.3355], ["H", 1.0, 0.3333, 0.3355], ["Ga", 0.9934, 0.4836, 0.9968], ["Ga", 0.1626, 0.8308, 0.0001], ["Ga", 0.9948, 0.0067, 0.9977], ["Ga", 0.1729, 0.3376, 0.9992], ["Ga", 0.3328, 0.6721, 0.0006], ["Ga", 0.3307, 0.1657, 0.0074], ["Ga", 0.5036, 0.5048, 0.0055], ["Ga", 0.6689, 0.8426, 0.9996], ["Ga", 0.5015, 0.0039, 0.997], ["Ga", 0.6699, 0.3334, 0.9975], ["Ga", 0.8372, 0.6648, 0.9989], ["Ga", 0.8388, 0.1869, 0.9999], ["N", 0.1595, 0.661, 0.0127], ["N", 0.3322, 0.9986, 0.0132], ["N", 0.1652, 0.167, 0.0136], ["N", 0.3384, 0.5075, 0.0134], ["N", 0.4989, 0.8378, 0.0132], ["N", 0.4995, 0.3349, 0.0138], ["N", 0.6715, 0.6715, 0.0129], ["N", 0.8331, 0.0118, 0.0132], ["N", 0.6629, 0.1678, 0.0132], ["N", 0.8345, 0.4983, 0.013], ["N", 0.9995, 0.8393, 0.0121], ["N", 0.0128, 0.3372, 0.0154], ["Ga", 0.1641, 0.6643, 0.0537], ["Ga", 0.3339, 0.9975, 0.0547], ["Ga", 0.1636, 0.1664, 0.0547], ["Ga", 0.3322, 0.5009, 0.0547], ["Ga", 0.5003, 0.8347, 0.0538], ["Ga", 0.5023, 0.3341, 0.0555], ["Ga", 0.6695, 0.6694, 0.0545], ["Ga", 0.8336, 0.0027, 0.0537], ["Ga", 0.6661, 0.1664, 0.0537], ["Ga", 0.8342, 0.4996, 0.0535], ["Ga", 1.0, 0.8347, 0.0534], ["Ga", 0.001, 0.3341, 0.0548], ["N", 0.0, 0.5, 0.0679], ["N", 0.1667, 0.8333, 0.0679], ["N", 0.0, 0.0, 0.0679], ["N", 0.1667, 0.3333, 0.0679], ["N", 0.3333, 0.6667, 0.0679], ["N", 0.3333, 0.1667, 0.0679], ["N", 0.5, 0.5, 0.0679], ["N", 0.6667, 0.8333, 0.0679], ["N", 0.5, 0.0, 0.0679], ["N", 0.6667, 0.3333, 0.0679], ["N", 0.8333, 0.6667, 0.0679], ["N", 0.8333, 0.1667, 0.0679], ["Ga", 0.0, 0.5, 0.1089], ["Ga", 0.1667, 0.8333, 0.1089], ["Ga", 0.0, 0.0, 0.1089], ["Ga", 0.1667, 0.3333, 0.1089], ["Ga", 0.3333, 0.6667, 0.1089], ["Ga", 0.3333, 0.1667, 0.1089], ["Ga", 0.5, 0.5, 0.1089], ["Ga", 0.6667, 0.8333, 0.1089], ["Ga", 0.5, 0.0, 0.1089], ["Ga", 0.6667, 0.3333, 0.1089], ["Ga", 0.8333, 0.6667, 0.1089], ["Ga", 0.8333, 0.1667, 0.1089], ["N", 0.1667, 0.6667, 0.1223], ["N", 0.3333, 1.0, 0.1223], ["N", 0.1667, 0.1667, 0.1223], ["N", 0.3333, 0.5, 0.1223], ["N", 0.5, 0.8333, 0.1223], ["N", 0.5, 0.3333, 0.1223], ["N", 0.6667, 0.6667, 0.1223], ["N", 0.8333, 1.0, 0.1223], ["N", 0.6667, 0.1667, 0.1223], ["N", 0.8333, 0.5, 0.1223], ["N", 0.0, 0.8333, 0.1223], ["N", 1.0, 0.3333, 0.1223], ["Ga", 0.1667, 0.6667, 0.1633], ["Ga", 0.3333, 1.0, 0.1633], ["Ga", 0.1667, 0.1667, 0.1633], ["Ga", 0.3333, 0.5, 0.1633], ["Ga", 0.5, 0.8333, 0.1633], ["Ga", 0.5, 0.3333, 0.1633], ["Ga", 0.6667, 0.6667, 0.1633], ["Ga", 0.8333, 1.0, 0.1633], ["Ga", 0.6667, 0.1667, 0.1633], ["Ga", 0.8333, 0.5, 0.1633], ["Ga", 0.0, 0.8333, 0.1633], ["Ga", 1.0, 0.3333, 0.1633], ["N", 0.0, 0.5, 0.1767], ["N", 0.1667, 0.8333, 0.1767], ["N", 0.0, 0.0, 0.1767], ["N", 0.1667, 0.3333, 0.1767], ["N", 0.3333, 0.6667, 0.1767], ["N", 0.3333, 0.1667, 0.1767], ["N", 0.5, 0.5, 0.1767], ["N", 0.6667, 0.8333, 0.1767], ["N", 0.5, 0.0, 0.1767], ["N", 0.6667, 0.3333, 0.1767], ["N", 0.8333, 0.6667, 0.1767], ["N", 0.8333, 0.1667, 0.1767], ["Ga", 0.0, 0.5, 0.2177], ["Ga", 0.1667, 0.8333, 0.2177], ["Ga", 0.0, 0.0, 0.2177], ["Ga", 0.1667, 0.3333, 0.2177], ["Ga", 0.3333, 0.6667, 0.2177], ["Ga", 0.3333, 0.1667, 0.2177], ["Ga", 0.5, 0.5, 0.2177], ["Ga", 0.6667, 0.8333, 0.2177], ["Ga", 0.5, 0.0, 0.2177], ["Ga", 0.6667, 0.3333, 0.2177], ["Ga", 0.8333, 0.6667, 0.2177], ["Ga", 0.8333, 0.1667, 0.2177], ["N", 0.1667, 0.6667, 0.2312], ["N", 0.3333, 1.0, 0.2312], ["N", 0.1667, 0.1667, 0.2312], ["N", 0.3333, 0.5, 0.2312], ["N", 0.5, 0.8333, 0.2312], ["N", 0.5, 0.3333, 0.2312], ["N", 0.6667, 0.6667, 0.2312], ["N", 0.8333, 1.0, 0.2312], ["N", 0.6667, 0.1667, 0.2312], ["N", 0.8333, 0.5, 0.2312], ["N", 0.0, 0.8333, 0.2312], ["N", 1.0, 0.3333, 0.2312], ["H", 0.3333, 1.0, 0.2525], ["H", 0.1667, 0.1667, 0.2525], ["H", 0.3333, 0.5, 0.2525], ["H", 0.5, 0.8333, 0.2525], ["H", 0.6667, 0.6667, 0.2525], ["H", 0.6667, 0.1667, 0.2525], ["H", 0.8333, 0.5, 0.2525], ["H", 0.0, 0.8333, 0.2525], ["H", 1.0, 0.3333, 0.2525], ["O", 0.7377, 0.1429, 0.6819], ["P", 0.9974, 0.8266, 0.6344], ["P", 0.2059, 0.7125, 0.9475], ["P", 0.7833, 0.255, 0.8868], ["La", 0.9256, 0.3416, 0.651], ["La", 0.499, 0.3103, 0.7336], ["O", 0.9718, 0.0263, 0.9607], ["La", 0.1517, 0.6902, 0.6692], ["O", 0.6523, 0.1902, 0.9059], ["O", 0.9271, 0.8948, 0.8052], ["O", 0.054, 0.1276, 0.6892], ["La", 0.3176, 0.3353, 0.6517], ["P", 0.9496, 0.8103, 0.8285], ["O", 0.5465, 0.6417, 0.9251], ["O", 0.2666, 0.8928, 0.782], ["O", 0.1403, 0.3326, 0.6273], ["O", 0.4977, 0.0237, 0.9592], ["O", 0.297, 0.0377, 0.8889], ["O", 0.3575, 0.6939, 0.6265], ["O", 0.5561, 0.5934, 0.8736], ["La", 0.3462, 0.8862, 0.7328], ["O", 0.8467, 0.6503, 0.9613], ["O", 0.7247, 0.5236, 0.7285], ["O", 0.8634, 0.6957, 0.6235], ["O", 0.0374, 0.5423, 0.6263], ["O", 0.9545, 0.897, 0.7509], ["O", 0.7275, 0.7576, 0.6809], ["O", 0.6245, 0.3461, 0.9612], ["O", 0.7634, 0.1579, 0.862], ["O", 0.133, 0.8349, 0.6237], ["La", 0.4883, 0.1191, 0.6618], ["O", 0.9975, 0.8119, 0.6658], ["O", 0.2955, 0.9295, 0.6845], ["La", 0.5362, 0.8691, 0.9281], ["O", 0.5207, 0.9869, 0.7776], ["O", 0.6259, 0.8224, 0.6254], ["La", 0.3894, 0.5838, 0.7799], ["O", 0.5711, 0.3168, 0.8298], ["O", 0.484, 0.8649, 0.8775], ["O", 0.1955, 0.3476, 0.9622], ["O", 0.0713, 0.5714, 0.9527], ["O", 0.4261, 0.9992, 0.8246], ["O", 0.81, 0.2203, 0.7325], ["La", 0.9318, 0.4906, 0.7241], ["O", 0.5705, 0.5144, 0.8043], ["P", 0.0563, 0.3253, 0.7811], ["P", 0.5374, 0.3608, 0.8014], ["O", 0.2679, 0.0857, 0.7391], ["O", 0.3529, 0.1593, 0.6283], ["P", 0.4943, 0.8222, 0.637], ["O", 0.8857, 0.5114, 0.6778], ["O", 0.854, 0.792, 0.8537], ["O", 0.0974, 0.0991, 0.8897], ["O", 0.3737, 0.7009, 0.7392], ["O", 0.6416, 0.3573, 0.7798], ["O", 0.0532, 0.1924, 0.768], ["La", 0.832, 0.4607, 0.9355], ["O", 0.4937, 0.9551, 0.6251], ["O", 0.9091, 0.2764, 0.7924], ["La", 0.2859, 0.8462, 0.8661], ["O", 0.3295, 0.7034, 0.962], ["P", 0.5608, 0.5464, 0.9044], ["La", 0.7929, 0.9856, 0.7694], ["O", 0.1046, 0.8778, 0.8348], ["La", 0.7019, 0.5321, 0.6639], ["La", 0.1663, 0.0479, 0.7836], ["P", 0.1605, 0.0185, 0.9035], ["La", 0.059, 0.2145, 0.9293], ["La", 0.7156, 0.5328, 0.8547], ["O", 0.9116, 0.2942, 0.9052], ["O", 0.6775, 0.9658, 0.7201], ["La", 0.8341, 0.8191, 0.9326], ["O", 0.5035, 0.3158, 0.6832], ["O", 0.0987, 0.7243, 0.7183], ["La", 0.8227, 0.9767, 0.6651], ["O", 0.642, 0.7424, 0.7626], ["O", 0.8024, 0.3963, 0.8757], ["O", 0.3601, 0.4866, 0.6877], ["O", 0.1887, 0.8292, 0.9617], ["O", 0.5205, 0.4941, 0.6279], ["O", 0.1748, 0.3947, 0.802], ["O", 0.8696, 0.3238, 0.9713], ["La", 0.6943, 0.8971, 0.8597], ["O", 0.9875, 0.9569, 0.6258], ["O", 0.7523, 0.936, 0.9049], ["P", 0.3959, 0.9077, 0.7982], ["La", 0.1726, 0.3454, 0.7171], ["O", 0.2514, 0.7485, 0.9171], ["La", 0.5332, 0.675, 0.7117], ["P", 0.6976, 0.1117, 0.7134], ["O", 0.4663, 0.3898, 0.9083], ["La", 0.6873, 0.1761, 0.815], ["O", 0.0543, 0.8633, 0.906], ["O", 0.8889, 0.6575, 0.817], ["O", 0.5581, 0.1127, 0.7165], ["O", 0.4992, 0.8306, 0.6685], ["O", 0.2166, 0.0927, 0.9324], ["O", 0.0782, 0.4546, 0.692], ["La", 0.7886, 0.6628, 0.7685], ["O", 0.09, 0.4304, 0.7563], ["O", 0.3689, 0.7634, 0.8073], ["O", 0.4006, 0.4484, 0.7433], ["O", 0.72, 0.9917, 0.8138], ["La", 0.4589, 0.1822, 0.9304], ["O", 0.3891, 0.2631, 0.7913], ["O", 0.6719, 0.8488, 0.9623], ["La", 0.081, 0.9446, 0.7095], ["O", 0.8296, 0.1235, 0.6272], ["O", 0.694, 0.3274, 0.6306], ["O", 0.718, 0.5745, 0.9061]]}, "definitions": "The barrier for holes is the channel's valence edge less the insulator's, and that for electrons is the insulator's conduction edge less the channel's. By our own rule, the glass's valence edge passes over one filled level for every 20 anions, which in oxides usually puts it 0.2 to 0.7 eV under the highest, and with nitrogen can put it further. Its conduction edge passes over up to as many empty levels that are spread over fewer than ten atoms.", "run_times": ["r²SCAN and HSE06 on the channel's crystal (4 atoms): 11 s on 16 vCPUs (Intel Xeon).", "melt, quench and vibrations of the glass with PET-MAD, 6 runs (95 atoms): 1,522 to 2,296 s each on 4 vCPUs (AMD EPYC).", "r²SCAN relaxation of the glass in the DFT code, 6 runs (95 atoms): 286 to 818 s each on 16 vCPUs (AMD EPYC).", "levels of the glass in the DFT code, once with HSE06 and twice with dielectric-dependent PBE0, 6 runs (95 atoms): 222 to 416 s each on 16 vCPUs (AMD EPYC, Intel Xeon).", "melt and quench of the insulator on the channel with PET-MAD, 10 runs (278 atoms): 1,310 to 2,300 s each on 16 vCPUs (AMD EPYC).", "r²SCAN relaxation of the stack in the DFT code, 10 runs (368 atoms): 522 to 1,281 s each on 16 vCPUs (Intel Xeon)."]}